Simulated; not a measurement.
{"formula": "ZnO", "space_group": "P6_3mc", "property": "a dopant's or impurity's charge states, levels and formation energy", "of": {"defect": "interstitial Al"}, "series": ["Guests between the atoms in ZnO (P6_3mc)", "Al between the atoms in different crystals"], "results": {"r²SCAN": {"method": {"name": "r²SCAN supercell at one k-point, searched from several starting structures in PBEsol, with more supplied afterwards, corrected for its size, and set against HSE06's band edges, with the energies of the states that are stable or nearly so from a larger supercell of 140 atoms", "program": "VASP 6.6.1 for the supercells and the alignment of the band edges, and our DFT code for the host's permittivities, gap in HSE06 and competing phases, with our own scripts for the search, the relaxations and the size correction", "known_error": "As it's run here, against 10 measured levels of interstitials (all in Si or Ge), this method was 0.08 eV off on average, or 7% of the gap (18% at worst), where guessing mid-gap is 27% off. Any that it didn't find in the gap (2) count as at its edge. That passed our mark. The tests of the method as it's run here weren't blind: the calculation, and our rules for which values count, were refined after results on those cases had been seen, though nothing was fitted to them. Formation energies were checked only for 8 interstitial 3d metals in Si, and were 0.43 eV (16%) from measured ones on average, and mostly too low.", "formation_energies": "They are VASP's, all lowered by 0.16 eV, which is our DFT code's difference from it on single points at a charge of +3, each with its own elements. That is because VASP's PAW files here are lighter."}, "values": {"host_band_gap_in_HSE06_eV": 2.54, "stable_charges": [3, 2], "further_charges_may_be_stable": true, "transition_levels": [{"charges": "+3/+2", "above_valence_band_eV": null, "below_conduction_band_eV": null}], "formation_energy_with_fermi_level_at_valence_band_top_eV": {"+3": -3.4, "+2": null}, "formation_energy_with_fermi_level_in_mid_gap_eV": 0.42, "growth_for_these_energies": {"favours_the_defect": "most", "chemical_potentials_from_elements_at_0_K_eV": {"Al": -3.57}, "in_equilibrium_with": ["elemental Zn", "solid ZnAl₂O₄ from the Materials Project"]}}, "bader_charges": {"method": "Bader's partition of r²SCAN's density in our DFT code, on VASP's structures and spins, in units of e. They are usually much smaller than formal charges.", "by_the_cell's_charge": {"+3": {"guest": 2.57, "nearest_neighbours": [{"element": "O", "count": 4, "mean_charge": -1.45, "in_the_perfect_crystal": -1.29}]}}}, "second_code": {"method": "Our DFT code repeated the stable states in r²SCAN as single points on VASP's structures and spins, with its own PAW files and its own energies of the elements. It then searched each for a lower electronic state, with the spin free and the atoms held. The structures, the band edges, any change in a larger supercell and any hydrogen-like estimate are taken from the first calculation, so those aren't checked.", "formation_energy_from_the_elements_in_mid_gap": {"VASP_eV": -3.0, "dft_eV": -3.16, "difference_as_percent": -5.3}, "search_by_charge": {"+3": "It found no state more than 0.05 eV lower."}}}, "HSE06": {"method": {"name": "HSE06 supercell at one k-point, with the atoms relaxed from where r²SCAN left them after a search in PBEsol, and from the structures that were supplied afterwards, and corrected for its size, with r²SCAN's changes of energy in a larger supercell of 140 atoms", "program": "Our DFT code, after the semilocal runs in VASP 6.6.1, with our own scripts for the search, the relaxations and the size correction", "known_error": "As it's run here, against 9 measured levels of interstitials (all in Si or Ge), this method was 0.13 eV off on average, or 12% of the gap (28% at worst), where guessing mid-gap is 26% off. Any that it didn't find in the gap (2) count as at its edge. That missed our pass mark, since it lacked over a fifth of the levels. It gave no value for 1 more. The tests of the method as it's run here weren't blind: the calculation, and our rules for which values count, were refined after results on those cases had been seen, though nothing was fitted to them."}, "values": {"host_band_gap_eV": 2.54, "stable_charges": null, "transition_levels": [{"charges": "+3/+2", "above_valence_band_eV": null, "below_conduction_band_eV": null}, {"charges": "+2/+1", "above_valence_band_eV": null, "below_conduction_band_eV": null}, {"charges": "+1/0", "above_valence_band_eV": null, "below_conduction_band_eV": null}]}}, "DD-RSH-CAM": {"method": {"name": "DD-RSH-CAM supercell at one k-point, with the atoms relaxed from where r²SCAN left them after a search in PBEsol, and from the structures that were supplied afterwards, and corrected for its size, with r²SCAN's changes of energy in a larger supercell of 140 atoms", "program": "Our DFT code, after the semilocal runs in VASP 6.6.1, with our own scripts for the search, the relaxations and the size correction", "known_error": "As it's run here, against 9 measured levels of interstitials (all in Si or Ge), this method was 0.23 eV off on average, or 20% of the gap (54% at worst), and mostly too high, where guessing mid-gap is 26% off. Any that it didn't find in the gap (2) count as at its edge. That missed our pass mark, since it lacked over a fifth of the levels. It gave no value for 1 more. The tests of the method as it's run here weren't blind: the calculation, and our rules for which values count, were refined after results on those cases had been seen, though nothing was fitted to them."}, "values": {"host_band_gap_eV": 3.94, "stable_charges": null, "transition_levels": [{"charges": "+3/+2", "above_valence_band_eV": null, "below_conduction_band_eV": null}, {"charges": "+2/+1", "above_valence_band_eV": null, "below_conduction_band_eV": null}, {"charges": "+1/0", "above_valence_band_eV": null, "below_conduction_band_eV": null}]}}}, "agreement": "This defect has settled charges or levels only in r²SCAN, so no other functional confirms them.", "formation_energy_from_the_elements_in_mid_gap": {"about": "The guest comes from its element at 0 K, and any atom that it replaces returns to its own, so no compound limits their chemical potentials. The Fermi level is in the middle of HSE06's gap, and each method has its own lowest charge there. The elements have r²SCAN's structures and magnetic orders in each method, but for weak moments and moves worth under 0.05 eV, and any change that r²SCAN found in a larger supercell is added in each. Unless it's noted otherwise, the r²SCAN and rev-vdW-DF2 values are VASP's, shifted by our DFT code's difference from it on single points in r²SCAN. The HSE06 value comes from the same code and supercells as its levels, with no dispersion forces. The rev-vdW-DF2 value comes from single points in VASP on r²SCAN's structures and spins, at each charge within 0.5 eV of the lowest in r²SCAN. HSE06's and rev-vdW-DF2's formation energies haven't been checked against measurements.", "r²SCAN": {"program": "VASP, shifted towards our DFT code", "charge": 3, "energy_eV": -3.16}, "HSE06": {"program": "our DFT code", "charge": 3, "energy_eV": -2.92, "by_charge_with_fermi_level_at_valence_band_top_eV": {"+3": -6.74}}, "rev-vdW-DF2": {"program": "VASP, shifted towards our DFT code", "charge": 3, "energy_eV": -2.93}, "agreement": {"on_the_sign": "they agree", "spread_eV": 0.24, "spread_as_percent_of_the_mean_size": 8}}, "explaining_quantities": {"about": "These are for the first supercell, and the charges that came out stable, except those whose energy is only an estimate. Each functional relaxes from the last one's structure, and stops once it's predicted to gain under 8 meV more (16 in r²SCAN, after its first step), so distances may be a few hundredths of an Å off its own minimum, or still the last one's. One k-point can split bonds that should be equal, by as much as 6% for a soft centre in a narrow gap, and so a splitting of that size doesn't show a real distortion. A guest's move off its site may be false too. Orbitals are Kohn–Sham ones at the supercell's one k-point, which misses the band edges, and count from that functional's own valence-band top with no correction for the cell's charge, so they aren't transition levels. The nearest atoms needn't all be bonded.", "host_band_edges_on_r²SCAN's_structure_with_the_mean_potentials_aligned": {"r²SCAN": {"valence_band_top_eV": 0.0, "conduction_band_bottom_eV": 1.23}, "HSE06": {"valence_band_top_eV": -0.91, "conduction_band_bottom_eV": 1.63}}, "host_static_permittivity_in_r²SCAN_principal_values": [8.8, 8.8, 9.7], "r²SCAN": {"moments_and_shares": "within VASP's atomic spheres", "by_charge": {"+3": {"nearest_atoms_Å": {"O": [1.78, 1.78, 1.81, 1.81]}, "largest_move_of_a_host_atom_Å": 2.93, "the_cell's_moment_μB": 0, "highest_filled_orbital": {"eV": -0.13, "percent_on_the_guest": 0}, "lowest_empty_orbital": {"eV": 1.94, "percent_on_the_guest": 0}}}}, "HSE06": {"moments_and_shares": "Hirshfeld's and Voronoi's, in our DFT code", "by_charge": {"+3": {"is_settled": false, "nearest_atoms_Å": {"O": [1.78, 1.78, 1.81, 1.81]}, "largest_move_of_a_host_atom_Å": 2.92, "the_cell's_moment_μB": 0, "highest_filled_orbital": {"eV": -0.17, "percent_on_the_guest": 0}, "lowest_empty_orbital": {"eV": 3.22, "percent_on_the_guest": 1}}}}, "DD-RSH-CAM": {"moments_and_shares": "Hirshfeld's and Voronoi's, in our DFT code", "by_charge": {"+3": {"is_settled": false, "nearest_atoms_Å": {"O": [1.77, 1.77, 1.8, 1.8]}, "largest_move_of_a_host_atom_Å": 2.91, "the_cell's_moment_μB": 0, "highest_filled_orbital": {"eV": -0.19, "percent_on_the_guest": 0}, "lowest_empty_orbital": {"eV": 4.62, "percent_on_the_guest": 1}}}}}, "structure": {"host": {"relaxed_in": "r²SCAN", "relaxed_by": "our DFT code", "cell": {"a": 3.235, "c": 5.212}, "sites": [["Zn", "2b", "1/3", "2/3", 0], ["O", "2b", "1/3", "2/3", 0.3796]], "starting_structure": "a measured one from the Crystallography Open Database"}, "defect_in_r²SCAN": {"supercell_vectors_Å": [[9.706, 0.0, 0.0], [4.853, 8.406, 0.0], [0.0, 0.0, 10.423]], "the_16_nearest_atoms_from_the_guest_by_charge_Å": {"+3": [["O", -0.01, -0.01, 1.78], ["O", -0.01, -1.69, -0.58], ["O", -1.42, 0.94, -0.63], ["O", 1.41, 0.94, -0.63], ["Zn", -0.01, 2.36, -1.73], ["Zn", 1.61, 0.89, 2.61], ["Zn", -1.62, 0.89, 2.62], ["O", 0.0, -0.05, -3.21], ["Zn", -0.01, -1.89, 2.6], ["Zn", 1.61, -2.8, -0.01], ["Zn", -1.63, -2.8, -0.02], ["Zn", 3.24, 0.01, -0.04], ["Zn", 0.0, -1.94, -2.6], ["Zn", -3.26, 0.01, -0.04], ["Zn", 1.7, 0.75, -2.72], ["Zn", -1.7, 0.75, -2.72]]}}}, "notes": {"on all the methods": ["Charges from +3 to +1 were calculated, in a supercell of 72 atoms whose images lie 9.7 Å apart. There, at one mean-value k-point, away from Γ, VASP relaxed 19 defect structures with PBEsol, and then, with r²SCAN, the best at each charge that the defect held. A relaxation stops, often at its first step in the second functional, once it is predicted to gain under 4 meV more in the first or 8 meV in the second (16 after its first step), and that gain is counted. One that runs out of steps may have up to 50 meV left. The size correction (after Kumagai and Oba) uses a static permittivity of 8.8 to 9.7 by axis. Of the structures in PBEsol, 12 began from random places, at a charge of +3. Where PBEsol left other forms near the best there, the lowest few were relaxed in r²SCAN too. That stage, with its finds carried to nearby charges, lowered the first supercell's own state by 0.87 eV at +3. After all that, one more structure was supplied, since other runs of ours suggested a lower state or a further stable charge. At +3 there was one that we had reached by relaxations, at this charge or others, from a structure that a separate search of ours by DFT had found for the same defect in another supercell. That one was relaxed in r²SCAN in the first supercell and, if it was sound there, in the larger one, which decides. That lowered r²SCAN's own state by 0.55 eV at +3. Each form that we had reached so was also tried in PBEsol at any nearby charge where it seemed promising, and only the best were supplied.", "But for what was supplied, only its likeliest places and some random ones were calculated, so a lower one may have been missed.", "A guest that takes a host atom's site, and leaves that atom between the others, can count as this defect too, but the search often misses such forms. The values aren't compared with those of the two as separate defects, which may cost less.", "At a charge of +3 it has in effect taken one Zn's site in the first supercell, so the atom without a site is the host's.", "Only the nearest neighbours are listed, so longer bonds may be left out.", "Every value leaves out spin–orbit coupling, which in r²SCAN narrows the host's gap by 0.02 eV (2%).", "The host was relaxed with its symmetry kept. On a coarser k-mesh that both codes took, VASP's gap with the supercell's PAW files differs from our DFT code's in HSE06 by −0.058 eV (−2.3%), and in DD-RSH-CAM by −0.083 eV (−2.1%). The conduction-band bottom is set by our DFT code's gap, so depths below it from VASP's cells would change by as much against VASP's own.", "DD-RSH-CAM's share of exact exchange comes from the electronic permittivity in r²SCAN, and wasn't made self-consistent. Fitted to the screening in the random-phase approximation on r²SCAN's bands, its inverse range is 1.40 Å⁻¹.", "The search can still miss a lower structure. In 91 settled defects of a random sample, twelve further random starting structures at each charge that they held lowered the least energy at some Fermi level by over 0.1 eV in 11, in r²SCAN's first supercell. The median of those falls was 0.4 eV (17% of the gap), and the largest 1.9 eV. Counting unstable charges too, 27 of 424 states fell by over 0.1 eV. This record's values include no such further random structures.", "To scale any error here, 0.1 eV is 3.9% of this crystal's gap in HSE06. The tests and other runs of ours that the methods' notes cite mostly used earlier builds of the programs."], "on r²SCAN": ["Aligned by the mean electrostatic potential, HSE06's valence-band top lies 0.92 eV below r²SCAN's, and its conduction-band bottom 0.40 eV above r²SCAN's, whose gap is 1.23 eV with the supercell's settings. Unless it is said below, a deep level stays put while those edges move, so its depth changes by that edge's shift.", "With r²SCAN, VASP also relaxed the states that are stable or nearly so in a larger supercell, of 140 atoms whose images lie 12.4 Å apart, and corrected them likewise. That changed their energies by +0.03 eV at +3. The results include those changes, while the structures are the first cell's. Any other charge takes the change of the nearest one that was repeated. Counting from the valence-band top, the first cell alone gave (+3/+2) not settled; (+2/+1) not settled; (+1/0) not settled.", "The level (+3/+2) isn't settled: at a charge of +2, no state was found that holds its electron, but with a calculated band mass of 0.2 free-electron masses that would be bound too tightly for a hydrogen-like model. It isn't known whether the defect can turn negative.", "At a charge of +3, it has 4 O at 1.78 to 1.81 Å, and one Zn atom has moved 2.9 Å away from it.", "From its element at 0 K, whatever else that would form, it costs 3.57 eV less.", "These further numbers aren't settled. With a calculated band mass of 0.2 free-electron masses, a hydrogen-like model would bind the electron at a charge of +2 by roughly 0.3 eV, though it doesn't hold for so tight an orbit.", "Whether a charge more negative than +2 is stable isn't known, since that turns on an energy that this method can't give.", "These numbers aren't settled, and are only for information. With the Fermi level at the valence-band top, the formation energy came out at −1.11 eV or less at a charge of +2, 1.31 eV or less at +1 and 3.82 eV or less at 0. A bound isn't a run's energy, but that of the next charge with a weakly bound carrier added.", "O₂ is taken as no richer than at 1000 K and 1 bar, and all else is at 0 K. With the Fermi level less than 1.13 eV above the valence-band top its energy is below zero, so it would form until it had pushed the Fermi level back.", "The size correction reaches 2.1 eV in the first supercell, so the energy at a charge of +3 is less sure. HSE06 often makes so wide a gap too narrow, by a few tenths of an eV or, in the widest, by over 2 eV, so levels may lie further from one edge or both than is given, and one just inside the true gap may be missed. The edges' error also passes into the formation energies of charged states, and of those with a shallow or localised carrier.", "The chemical potentials rest on energies at 0 K in r²SCAN, by our DFT code, of the elements, the host and any competing phases, each relaxed within its symmetry and searched for lower magnetic states in small cells. Those phases were picked from lists of known and predicted crystals by earlier calculations and learned potentials' estimates, so one may have been missed. Unmeasured cells that seem to be only the host with a little of the guest weren't counted."], "on HSE06": ["Our DFT code then relaxed the perfect cell and three of the defect's structures in HSE06, on the same lattice. The perfect cell's atoms moved by up to 0.01 Å, which gained 0.00 eV, and the defect's structures were given the same moves beforehand. The valence-band top and the gap of 2.54 eV are HSE06's by our DFT code for the crystal's own cell, whose atoms were relaxed likewise, but on a k-mesh and with its symmetry kept. That hardly changed the gap.", "At each structure's end our DFT code searched for a lower electronic state, with the net spin free. The atoms were held in that search, so it can miss a state that is lower only once they have moved. For the states that count it found none more than 0.03 eV lower.", "Last, this hybrid relaxed the defect straight from each supplied structure. At +3 that gave the state that counts, whose gain on relaxing is from there.", "With r²SCAN, VASP also relaxed the states that are stable or nearly so in a larger supercell, of 140 atoms whose images lie 12.4 Å apart, and corrected them likewise. That changed their energies by +0.03 eV at +3. HSE06 wasn't run in that cell, and its energies at those charges are given the same changes. Any other charge takes the change of the nearest one that was repeated.", "As the Fermi level rises through the gap, the defect's charge seems to go from +3 to +2, then +1, then 0. (+3/+2) isn't settled: at a charge of +2, no state was found that holds its electron, but with a calculated band mass of 0.2 free-electron masses that would be bound too tightly for a hydrogen-like model. (+2/+1) isn't settled: at a charge of +2, no state was found that holds its electron, but with a calculated band mass of 0.2 free-electron masses that would be bound too tightly for a hydrogen-like model. (+1/0) isn't settled: at a charge of +1, a further electron may well be held like the one before it, but this method can't show by how much. It isn't known whether the defect can turn negative.", "Counting from the valence-band top, the study from r²SCAN's energies, in the same gap, has (+3/+2) not settled; (+2/+1) not settled; (+1/0) not settled. Not all of that study's levels are settled.", "At a charge of +3, it has 4 O at 1.78 to 1.81 Å, and one Zn atom has moved 2.9 Å away from it.", "In HSE06 some of the charge is in a band at a charge of +2, so that state is left out.", "The defect's own relaxation in HSE06 gained 0.02 eV at +3.", "These further numbers aren't settled. A state at a charge of +2 isn't counted, since some of the charge is in a band. If it is counted, then by HSE06's own states, at +3 and +2, (+3/+2) lies 1.03 eV inside the conduction band. The energy of so spread an electron depends on the cell. At its one k-point, the perfect crystal's lowest empty level lies 0.87 eV above the conduction-band bottom, and the electron gains up to 0.15 eV by exchange with itself.", "HSE06 often makes so wide a gap too narrow, by a few tenths of an eV or, in the widest, by over 2 eV, so levels may lie further from one edge or both than is given, and one just inside the true gap may be missed."], "on DD-RSH-CAM": ["Our DFT code then relaxed the perfect cell and three of the defect's structures in DD-RSH-CAM, on the same lattice. The perfect cell's atoms moved by up to 0.01 Å, which gained 0.01 eV, and the defect's structures were given the same moves beforehand. The valence-band top and the gap of 3.94 eV are DD-RSH-CAM's by our DFT code for the crystal's own cell, whose atoms were relaxed likewise, but on a k-mesh and with its symmetry kept. That hardly changed the gap. DD-RSH-CAM's share of exact exchange falls from 100% at short range to 23% at long range, which is the inverse of the crystal's electronic permittivity, and is half way between at 0.3 Å.", "At each structure's end our DFT code searched for a lower electronic state, with the net spin free. The atoms were held in that search, so it can miss a state that is lower only once they have moved. For the states that count it found none more than 0.03 eV lower.", "Last, this hybrid relaxed the defect straight from each supplied structure. At +3 that gave the state that counts, whose gain on relaxing is from there.", "With r²SCAN, VASP also relaxed the states that are stable or nearly so in a larger supercell, of 140 atoms whose images lie 12.4 Å apart, and corrected them likewise. That changed their energies by +0.03 eV at +3. DD-RSH-CAM wasn't run in that cell, and its energies at those charges are given the same changes. Any other charge takes the change of the nearest one that was repeated.", "As the Fermi level rises through the gap, the defect's charge seems to go from +3 to +2, then +1, then 0. (+3/+2) isn't settled: at a charge of +2, no state was found that holds its electron, but with a calculated band mass of 0.2 free-electron masses that would be bound too tightly for a hydrogen-like model. (+2/+1) isn't settled: at a charge of +2, no state was found that holds its electron, but with a calculated band mass of 0.2 free-electron masses that would be bound too tightly for a hydrogen-like model. (+1/0) isn't settled: at a charge of +1, a further electron may well be held like the one before it, but this method can't show by how much. It isn't known whether the defect can turn negative.", "Counting from the valence-band top, the study from r²SCAN's energies, in HSE06's gap of 2.5 eV, has (+3/+2) not settled; (+2/+1) not settled; (+1/0) not settled. Not all of that study's levels are settled.", "At a charge of +3, it has 4 O at 1.77 to 1.80 Å, and one Zn atom has moved 2.9 Å away from it.", "In DD-RSH-CAM some of the charge is in a band at a charge of +2, so that state is left out.", "The defect's own relaxation in DD-RSH-CAM gained 0.06 eV at +3.", "These further numbers aren't settled. A state at a charge of +2 isn't counted, since some of the charge is in a band. If it is counted, then by DD-RSH-CAM's own states, at +3 and +2, (+3/+2) lies 0.80 eV inside the conduction band. The energy of so spread an electron depends on the cell. At its one k-point, the perfect crystal's lowest empty level lies 0.88 eV above the conduction-band bottom, and the electron gains up to 0.43 eV by exchange with itself.", "In our tests on oxides of Zn, Cd or main-group metals, DD-RSH-CAM's gap was usually wider than the measured one, in nine of them by 0.7 eV on average. So this gap may be too wide, and levels may lie nearer one edge or both than is given."]}, "run_times": ["HSE06 single point, with a search for lower states, in our DFT code (72 atoms): 217 s on 8 vCPUs (AMD EPYC).", "HSE06 relaxation, with a search for lower states, in our DFT code (72 atoms): 137 s on 8 vCPUs (AMD EPYC).", "HSE06 band edges of the host in our DFT code (4 atoms): 7 s on 16 vCPUs (AMD EPYC).", "HSE06 relaxation of the host's own cell in our DFT code (4 atoms): 24 s on 8 vCPUs (Intel Xeon).", "HSE06 band edges of the host in our DFT code (4 atoms): 31 s on 8 vCPUs (Intel Xeon).", "HSE06 relaxation, with a search for lower states, in our DFT code (73 atoms): 17 s on one H200.", "HSE06 relaxation, with a search for lower states, in our DFT code, 2 runs (73 atoms): 15 to 18 s each on one H100.", "DD-RSH-CAM single point, with a search for lower states, in our DFT code (72 atoms): 311 s on 8 vCPUs (AMD EPYC).", "DD-RSH-CAM relaxation, with a search for lower states, in our DFT code (72 atoms): 222 s on 8 vCPUs (AMD EPYC).", "DD-RSH-CAM band edges of the host in our DFT code (4 atoms): 9 s on 16 vCPUs (AMD EPYC).", "DD-RSH-CAM relaxation of the host's own cell in our DFT code (4 atoms): 46 s on 8 vCPUs (Intel Xeon).", "DD-RSH-CAM band edges of the host in our DFT code (4 atoms): 44 s on 8 vCPUs (Intel Xeon).", "DD-RSH-CAM relaxation, with a search for lower states, in our DFT code (73 atoms): 23 s on one H200.", "DD-RSH-CAM relaxation, with a search for lower states, in our DFT code, 2 runs (73 atoms): 25 to 56 s each on one H100.", "HSE06 single point of a reference in our DFT code (1 atoms): 11 s on 8 vCPUs (AMD EPYC).", "r²SCAN single point, with a search for lower states, in our DFT code, 2 runs (72 to 73 atoms): 30 to 36 s each on 8 vCPUs (AMD EPYC).", "r²SCAN single point of a reference in our DFT code (1 atoms): 3 s on 8 vCPUs (AMD EPYC)."]}